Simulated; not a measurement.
{"title": "On bare monoclinic WO₃(001), SOCl₂ hands one Cl to one W atom, while the rest of it bonds to an O atom", "sort": "barrier of a ligand's transfer to an oxide", "process": "A model of a step in thermal atomic layer etching. Materials and reagents are varied systematically, so this pair needn't be a known or workable etch.", "equation": "O* + SOCl₂ → O–SOCl* + Cl*", "notation": "A star marks what is bound to the surface. Each gas is the one written molecule, though some would condense or form dimers, as those of Al and Ga do strongly.", "surface": "bare monoclinic WO₃(001). The reacting atom is one of the top W atoms, chosen for its low coordination. It starts with 5 O as neighbours. Only paths that hand the ligand to that atom were searched.", "series": [{"series": "On oxides, SOCl₂ hands one Cl to a metal atom, while the rest of it bonds to an O atom", "what_changes": "the surface", "here": "bare monoclinic WO₃(001)"}, {"series": "On bare monoclinic WO₃(001), a reagent hands one Cl to one W atom, while the rest of it bonds to an O atom", "what_changes": "the reagent", "here": "SOCl₂"}], "method": {"slab": "The slab was cut from the bulk crystal, with 4 layers of octahedra, of which the lowest 2 are held. Half of the outer W keep their upright O. Its back is bare and relaxed. For this record DFT relaxed all but the 64 held atoms of the slab's 128 (W₃₂O₉₆), in a periodic cell of 10.42 by 10.42 Å at 90° (1.08 nm²) that is 32.5 Å high.", "dft": "Plane-wave PAW DFT, with a cutoff of 540 eV (around which the plane waves fade out), a 2×2 mesh of k-points shifted from Γ by 0.5 and 0.5 of a step, Gaussian smearing of 0.02 eV and a dipole correction. Each gas is one molecule in a box, at the same cutoff. Structures were converged on r²SCAN+rVV10's own forces, to 0.03 eV/Å unless a doubt says otherwise, by our optimiser, in which a learned potential only chooses the next point. Each energy is then a single point with a search for lower electronic states, magnetic ones included. The values in HSE06-D3(BJ), rev-vdW-DF2, RPBE and ωB97M-V are such single points on r²SCAN+rVV10's structures, and not those methods' own minima or saddles. RPBE has no dispersion term, so can put a state that dispersion binds, as it does a large adsorbed molecule, far too high.", "search": "Paths were searched with the potential PET-MAD (PET-MAD-S 1.6, learned from r²SCAN without spin), with D3(BJ) added. From 16 choices of reacting atoms it relaxed 224 poses with the bonds half made, tried to climb from 37 of them to saddles, and drove the bonds from 20 other starts, and found 24 paths, repeats included. The choices were of these sorts: S goes to a bridging O of the same W atom; S goes to a terminal O that isn't bonded to that W atom; S goes to a bridging O that isn't bonded to that W atom. 4 of the lowest paths were then tried in DFT. The record gives one that runs downhill from the gas if there is one, and otherwise the lowest, preferring those without side reactions. Each saddle has a negative curvature in DFT, and was followed down on both sides. A lower path, or another reaction altogether, may exist. Any barrier between the gas and the path's start wasn't searched for in DFT.", "zero_point_terms": "They are harmonic, from the vibrations of 12 atoms at and around the reacting bonds, with all the others held.", "warnings": "The optimiser's points go through the program's interface for dynamics, which can warn of a trajectory's energy whenever the search jumps to an unrelated structure. A real change of electronic state at a given structure shows against its single point, and is then listed as a doubt."}, "known_errors": ["This sort of step hasn't been checked against measurements on surfaces.", "A search with twice the effort and another seed led DFT to a highest saddle or a product over 0.1 eV lower in 8 of 28 repeated cases (by up to 1.19 eV), and to another sort of outcome in 3. On bare oxides alone, it found a lower one in 4 of 7. A finer k-mesh changed 14 cases' energies by 0.003 eV on average (0.4% of their mean size), and by at most 0.01.", "Molecules and crystals passed our check of the changes between like cases, against measured or tabulated enthalpies, which include the vibrations that these energies lack. r²SCAN+rVV10's mean errors, with their shares of the enthalpies' mean size, were 0.17 eV (5%) for 19 sublimations of halides, 0.10 eV (9%) for 13 gaseous dimers and adducts, 0.31 eV (33%) for 9 gas reactions that each exchange two to four F for Cl (half of it from InF₃ alone) and 0.33 eV (35%) for 4 reactions that form gaseous acetylacetonates. In the first two groups its values mostly lie above the enthalpies. On r²SCAN+rVV10's structures the four shares were 4, 8, 50 and 52% in HSE06-D3(BJ); 11, 10, 39 and 46% in rev-vdW-DF2; 43, 42, 41 and 53% in RPBE; 4, 5, 35 and 24% in ωB97M-V.", "Energies are electronic ones, extrapolated to no smearing, with no zero-point, thermal or entropy terms and no spin–orbit coupling. They hold for this slab and coverage, and the slab's size wasn't varied for this case.", "Products in which the halogen has also taken the site of one of the surface's O weren't sought, so the series leave out the few that turned up. "], "doubts": ["The crystal's relaxed lattice is up to 2.5% from the measured one (Acta Cryst. B 25, 1420), and the slab's W planes lie 3 to 4% further apart than in that relaxed crystal.", "Some of these results are doubtful; see the notes after them."], "reacting_bonds": {"site_and_mechanism": "S goes to a terminal O that isn't bonded to that W atom", "bonds_to_form": ["Cl132–W107", "S129–O128"], "bonds_to_break": ["S129–Cl132"]}, "outcome": "One saddle was found on the path.", "values": [{"quantity": "barrier", "definition": "The energy of the saddle less that of the adsorbed complex. The path itself starts 0.26 eV above the latter, and no barrier between those two was calculated.", "eV": {"r²SCAN+rVV10": 0.8, "HSE06-D3(BJ)": 1.16, "rev-vdW-DF2": 0.72, "RPBE": 1.01, "ωB97M-V": 1.05}, "agreement": "The slab's 4 methods with dispersion span 0.44 eV, or 55% of r²SCAN+rVV10's value.", "zero_point_term_to_add_eV": {"r²SCAN+rVV10": -0.02}}, {"quantity": "saddle's energy from the gas", "definition": "The energy of the saddle less that of the reactants apart. It's negative where the saddle lies below the gas's level.", "eV": {"r²SCAN+rVV10": -0.09, "HSE06-D3(BJ)": 0.26, "rev-vdW-DF2": 0.04, "RPBE": 1.3, "ωB97M-V": 0.07}, "agreement": "The slab's 4 methods with dispersion disagree on the sign, and span 0.35 eV. RPBE, without dispersion, has the opposite sign to r²SCAN+rVV10.", "zero_point_term_to_add_eV": {"r²SCAN+rVV10": 0.02}}, {"quantity": "reverse barrier, with further reactions", "definition": "The energy of the saddle less that of the path's end. It isn't that of the equation as written, since other bonds have changed too (in the path's end, W110–Cl131 formed, and S129–Cl131 parted).", "eV": {"r²SCAN+rVV10": 0.61, "HSE06-D3(BJ)": 0.46, "rev-vdW-DF2": 0.47, "RPBE": 0.15, "ωB97M-V": 0.54}, "agreement": "The slab's 4 methods with dispersion span 0.15 eV, or 25% of r²SCAN+rVV10's value.", "zero_point_term_to_add_eV": {"r²SCAN+rVV10": -0.03}}, {"quantity": "largest rise", "definition": "Each method's own largest rise from one state to a later one, between the reactants and the products, among the states that it calculated. In r²SCAN+rVV10 it's from the adsorbed complex to the saddle.", "eV": {"r²SCAN+rVV10": 0.8, "HSE06-D3(BJ)": 1.16, "rev-vdW-DF2": 0.72, "RPBE": 1.3, "ωB97M-V": 1.05}, "agreement": "The slab's 4 methods with dispersion span 0.44 eV, or 55% of r²SCAN+rVV10's value.", "zero_point_term_to_add_eV": {"r²SCAN+rVV10": -0.02}}, {"quantity": "adsorption energy", "definition": "The energy of the adsorbed complex less that of the reactants apart. It's negative where the gas binds, before it reacts. Only places near the reacting sites were searched.", "eV": {"r²SCAN+rVV10": -0.89, "HSE06-D3(BJ)": -0.9, "rev-vdW-DF2": -0.67, "RPBE": 0.29, "ωB97M-V": -0.98}, "agreement": "The slab's 4 methods with dispersion agree on the sign, and span 0.31 eV, or 35% of r²SCAN+rVV10's value. RPBE, without dispersion, has the opposite sign to r²SCAN+rVV10.", "zero_point_term_to_add_eV": {"r²SCAN+rVV10": 0.04}}, {"quantity": "reaction energy, with further reactions", "definition": "The energy of the path's end less that of the reactants apart. It's negative where the step releases energy. The product is the minimum in which this path ends, and may not be the lowest. It isn't that of the equation as written, since other bonds have changed too (in the path's end, W110–Cl131 formed, and S129–Cl131 parted).", "eV": {"r²SCAN+rVV10": -0.7, "HSE06-D3(BJ)": -0.2, "rev-vdW-DF2": -0.43, "RPBE": 1.15, "ωB97M-V": -0.46}, "agreement": "The slab's 4 methods with dispersion agree on the sign, and span 0.50 eV, or 71% of r²SCAN+rVV10's value. RPBE, without dispersion, has the opposite sign to r²SCAN+rVV10.", "zero_point_term_to_add_eV": {"r²SCAN+rVV10": 0.05}}, {"quantity": "reaction energy to the lowest product found", "definition": "The same equation's energy, to the lowest product of a separate search over sites and conformers, which a learned potential proposed and DFT relaxed. No path to that product was calculated. This case's series take this value. Its route or site: S goes to a terminal O that isn't bonded to that W atom. In it W107 is bonded to O95, O121, O123, O101, O105 and Cl131; O127 is bonded to S129 and W115; S129 is bonded to O130, O127 and Cl132; Cl131 is bonded to W107.", "eV": {"r²SCAN+rVV10": -1.11, "HSE06-D3(BJ)": -0.69, "rev-vdW-DF2": -0.68, "RPBE": 1.0, "ωB97M-V": -1.09}, "agreement": "The slab's 4 methods with dispersion agree on the sign, and span 0.43 eV, or 39% of r²SCAN+rVV10's value. RPBE, without dispersion, has the opposite sign to r²SCAN+rVV10."}], "rate_constants": {"about": "log₁₀ of rates in s⁻¹ over one saddle at one site, by harmonic transition-state theory. Each takes its method's energies, and r²SCAN+rVV10's quantum vibrations of the atoms that the zero-point terms cover, with those under 50 cm⁻¹ raised to that. The spread is that of the methods with dispersion. It isn't the whole error, since tunnelling, other paths, anharmonic motion and the other atoms' entropy are left out. None is given where a barrier is too low for the theory, or from a molecule that the method binds by under 3kT. They haven't been checked against measurements, and aren't rates of growth or etching.", "tables": [{"of": "From the gas over the saddle. It's for a free site and an ideal gas at 1 Torr, and holds while adsorbed molecules mostly desorb again. None is given where they would mostly fill the site.", "rates": [{"celsius": 150, "log10_per_second": {"r²SCAN+rVV10": 0.4, "HSE06-D3(BJ)": -3.8, "rev-vdW-DF2": -1.2, "RPBE": -16.2, "ωB97M-V": -1.6}, "spread_in_decades": 4.2}, {"celsius": 250, "log10_per_second": {"r²SCAN+rVV10": 0.3, "HSE06-D3(BJ)": -3.0, "rev-vdW-DF2": -1.0, "RPBE": -13.1, "ωB97M-V": -1.3}, "spread_in_decades": 3.3}, {"celsius": 350, "log10_per_second": {"r²SCAN+rVV10": 0.3, "HSE06-D3(BJ)": -2.5, "rev-vdW-DF2": -0.8, "RPBE": -10.9, "ωB97M-V": -1.0}, "spread_in_decades": 2.8}]}, {"of": "From the adsorbed complex over the saddle. The molecule can desorb instead, so this doesn't rank gases by how readily they react.", "rates": [{"celsius": 150, "log10_per_second": {"r²SCAN+rVV10": 2.9, "HSE06-D3(BJ)": -1.3, "rev-vdW-DF2": 3.9, "RPBE": null, "ωB97M-V": -0.1}, "spread_in_decades": 5.2}, {"celsius": 250, "log10_per_second": {"r²SCAN+rVV10": 4.7, "HSE06-D3(BJ)": 1.3, "rev-vdW-DF2": 5.5, "RPBE": null, "ωB97M-V": 2.3}, "spread_in_decades": 4.2}, {"celsius": 350, "log10_per_second": {"r²SCAN+rVV10": 6.0, "HSE06-D3(BJ)": 3.1, "rev-vdW-DF2": 6.6, "RPBE": null, "ωB97M-V": 3.9}, "spread_in_decades": 3.5}]}]}, "notes": ["HSE06-D3(BJ)'s values are less sure, since the program warned of the surface before the step, the saddle, the path's end and the adsorbed complex (dispersion reference change).", "D3's coefficients for W switch near these structures, by a step of about 0.15 eV for each such atom, so HSE06-D3(BJ)'s values, and any that build on them, are less sure."], "states": {"about": "All of these are r²SCAN+rVV10's, unless a key names another method. An atom's number is its place in the cell, and a bonded neighbour is any atom within about 1.3 times the sum of the covalent radii, which at a saddle can be a mere contact. Energies count from the surface before the step, with any arriving gas far away. An imaginary wavenumber is from DFT's curvature along a direction that the optimiser's model gave, so its size is a lower limit. Stiff vibrations are the harmonic ones above 1300 cm⁻¹, of the atoms around the reacting bonds alone. A slab's gap and edges are those of the whole thin slab at its k-points, surface states and underside included, so they aren't the material's own. Those points omit Γ, so they can overstate even the slab's gap, and serve only to compare states. Where a molecule has no bound empty level, its LUMO is a state of its box. The dipole is the whole cell's, and is positive where its positive end is on top.", "in_order": [{"state": "the surface before the step", "is": "a minimum", "bonded_neighbours_Å": {"W107": "O95 1.72, O101 1.85, O121 1.88, O105 1.88, O123 1.92", "O128": "W116 1.69"}, "bader_charges_e": {"W107": 3.13, "O128": -0.79}, "gap_eV": {"r²SCAN+rVV10": 2.05, "HSE06-D3(BJ)": 2.95}, "band_edges_from_the_vacuum_eV": {"r²SCAN+rVV10": {"highest_filled": -8.37, "lowest_empty": -6.31}, "HSE06-D3(BJ)": {"highest_filled": -9.12, "lowest_empty": -6.17}}, "dipole_e_Å": -0.01}, {"state": "the arriving gas", "is": "a molecule of SOCl₂", "lengths_Å": {"S129–Cl132": 2.09}, "bonded_neighbours_Å": {"S129": "O130 1.44, Cl131 2.09, Cl132 2.09", "Cl132": "S129 2.09"}, "bader_charges_e": {"S129": 1.76, "Cl132": -0.27}, "homo_lumo_gap_eV": {"r²SCAN+rVV10": 4.44, "HSE06-D3(BJ)": 5.38}}, {"state": "the adsorbed complex", "is": "a minimum off the path, the lowest that was found with the gas whole, which may lie at another site", "energy_eV": -0.89, "lengths_Å": {"S129–Cl132": 2.06, "O130–W107": 2.37, "S129–W107": 3.44}, "bonded_neighbours_Å": {"W107": "O95 1.73, O101 1.84, O121 1.87, O105 1.92, O123 1.95, O130 2.37", "S129": "O130 1.47, Cl131 2.04, Cl132 2.06", "O130": "S129 1.47, W107 2.37", "Cl132": "S129 2.06"}, "bader_charges_e": {"W107": 3.16, "S129": 1.75, "O130": -1.29, "Cl132": -0.21, "sum over the atoms from the gas": 0.05}, "gap_eV": {"r²SCAN+rVV10": 2.06, "HSE06-D3(BJ)": 2.96}, "dipole_e_Å": 0.37, "other_bonds_since_the_reactants": "W107–O130 formed"}, {"state": "the path's start", "is": "a minimum", "energy_eV": -0.63, "lengths_Å": {"Cl132–W107": 2.95, "S129–O128": 2.92, "S129–Cl132": 2.18}}, {"state": "the saddle", "is": "a saddle", "energy_eV": -0.09, "lengths_Å": {"Cl132–W107": 2.54, "S129–O128": 1.97, "S129–Cl132": 2.75}, "angles_deg": {"S129–Cl132–W107": 95, "Cl132–S129–O128": 134}, "imaginary_wavenumber_per_cm": 158, "stiff_vibrations_per_cm": [1309], "bonded_neighbours_Å": {"W107": "O95 1.76, O105 1.83, O101 1.86, O123 1.93, O121 2.02, Cl132 2.54", "O128": "W116 1.80, S129 1.97", "S129": "O130 1.43, O128 1.97, Cl131 2.06", "Cl132": "W107 2.54"}, "bader_charges_e": {"W107": 3.12, "O128": -0.91, "S129": 1.93, "Cl132": -0.56, "sum over the atoms from the gas": -0.04}, "gap_eV": {"r²SCAN+rVV10": 1.28, "HSE06-D3(BJ)": 1.96}, "dipole_e_Å": -0.11}, {"state": "the path's end", "is": "a minimum", "energy_eV": -0.7, "lengths_Å": {"Cl132–W107": 2.48, "S129–O128": 1.56, "S129–Cl132": 2.89}, "stiff_vibrations_per_cm": [1318], "bonded_neighbours_Å": {"W107": "O95 1.77, O105 1.82, O101 1.85, O123 1.93, O121 2.04, Cl132 2.48", "O128": "S129 1.56, W116 2.02", "S129": "O130 1.42, O128 1.56", "Cl132": "W107 2.48"}, "bader_charges_e": {"W107": 3.12, "O128": -1.23, "S129": 2.33, "Cl132": -0.53, "sum over the atoms from the gas": 0.13}, "gap_eV": {"r²SCAN+rVV10": 1.23, "HSE06-D3(BJ)": 1.93}, "dipole_e_Å": -0.38, "other_bonds_since_the_reactants": "W110–Cl131 formed, and S129–Cl131 parted"}]}, "structures": {"about": "Positions in Å of the reacting groups and the atoms that hold them, with the vacuum along +z. The minima and saddles are r²SCAN+rVV10's. The slab is periodic in its plane, so two bonded atoms may be printed a cell apart.", "the path's start": "O95 9.05 6.18 17.79; O101 10.84 7.32 19.60; O105 10.57 4.70 19.60; W107 9.40 6.15 19.48; W110 9.50 0.85 19.43; W116 6.80 8.77 20.13; O121 8.26 7.56 20.10; O123 8.01 4.98 20.09; O128 6.42 8.74 21.78; S129 8.29 7.03 23.22; O130 8.12 6.52 24.55; Cl131 9.23 8.86 23.35; Cl132 9.97 5.93 22.36", "the saddle": "O95 9.11 6.16 17.81; O101 10.88 7.33 19.54; O105 10.61 4.62 19.48; W107 9.50 6.07 19.52; W110 9.54 0.89 19.41; W116 6.87 8.77 19.98; O121 8.26 7.59 20.01; O123 7.99 4.98 20.02; O128 6.51 8.62 21.74; S129 7.76 7.48 22.74; O130 7.08 7.07 23.92; Cl131 8.99 9.06 23.22; Cl132 9.94 5.95 22.02", "the path's end": "O95 9.22 6.10 17.77; O101 11.01 7.24 19.51; O105 10.65 4.57 19.62; W107 9.59 6.05 19.50; W110 9.55 1.03 19.48; W116 6.98 8.75 19.81; O121 8.40 7.68 19.74; O123 7.99 5.05 19.93; O128 7.17 8.81 21.82; S129 8.56 8.90 22.53; O130 8.35 8.91 23.94; Cl131 9.20 11.43 22.02; Cl132 9.60 6.26 21.97"}, "notes_on_the_results": {"doubts": ["The program warned of the lowest product in HSE06-D3(BJ) (dispersion reference change).", "By the path's end, W110–Cl131 formed, and S129–Cl131 parted too. The equation doesn't show that, and the energies include it."]}, "run_times": ["search for a molecule's low forms with the learned potential OrbMol-v2 (4 atoms): 10 s on 8 vCPUs (AMD EPYC).", "search for the step's paths with the learned potential PET-MAD and D3(BJ) (132 atoms): 3,639 s on 16 vCPUs (AMD EPYC).", "r²SCAN+rVV10 relaxation, with the learned potential PET-MAD choosing the steps, 11 runs (128 to 132 atoms): 160 to 2,086 s each on 16 vCPUs (AMD EPYC, Intel Xeon).", "r²SCAN+rVV10 single point, with a search for lower electronic states, 14 runs (128 to 132 atoms): 206 to 721 s each on 16 vCPUs (AMD EPYC, Intel Xeon).", "r²SCAN+rVV10 relaxation of a molecule in the DFT code, with the learned potential PET-MAD choosing the steps (4 atoms): 15 s on 8 vCPUs (AMD EPYC).", "r²SCAN+rVV10 single point of a molecule in the DFT code, with a search for lower electronic states (4 atoms): 20 s on 8 vCPUs (AMD EPYC).", "r²SCAN+rVV10 search for saddles and their ends in the DFT code, with the learned potential PET-MAD choosing the steps (132 atoms): 5,207 s on 16 vCPUs (AMD EPYC).", "search for the lowest product with the learned potential PET-MAD and D3(BJ) (132 atoms): 695 s on 16 vCPUs (AMD EPYC).", "rev-vdW-DF2 single point, with a search for lower electronic states, 2 runs (128 to 132 atoms): 165 to 1,019 s each on 16 vCPUs (Intel Xeon).", "RPBE single point, with a search for lower electronic states, 2 runs (128 to 132 atoms): 123 to 223 s each on 16 vCPUs (AMD EPYC).", "HSE06-D3(BJ) single point, with a search for lower electronic states, 2 runs (128 to 132 atoms): 2,265 to 2,563 s each on 16 vCPUs (Intel Xeon).", "a run of the DFT code that needed more memory, 3 runs (128 to 132 atoms): 1,127 to 2,984 s each on 16 vCPUs (AMD EPYC, Intel Xeon).", "ωB97M-V single point, with a search for lower electronic states, 2 runs (128 to 132 atoms): 100 to 119 s each on one H100.", "rev-vdW-DF2 single point of a molecule in the DFT code, with a search for lower electronic states (4 atoms): 13 s on 8 vCPUs (AMD EPYC).", "RPBE single point of a molecule in the DFT code, with a search for lower electronic states (4 atoms): 8 s on 8 vCPUs (AMD EPYC).", "HSE06-D3(BJ) single point of a molecule in the DFT code, with a search for lower electronic states (4 atoms): 15 s on 8 vCPUs (AMD EPYC).", "ωB97M-V single point of a molecule in the DFT code, with a search for lower electronic states (4 atoms): 36 s on 8 vCPUs (AMD EPYC).", "rev-vdW-DF2 single points on 3 structures in the DFT code, with a search for lower electronic states (132 atoms): 639 s on 16 vCPUs (Intel Xeon).", "RPBE single points on 3 structures in the DFT code, with a search for lower electronic states (132 atoms): 1,530 s on 16 vCPUs (Intel Xeon).", "HSE06-D3(BJ) single points on 3 structures in the DFT code, with a search for lower electronic states (132 atoms): 5,444 s on 16 vCPUs (Intel Xeon).", "ωB97M-V single points on 3 structures in the DFT code, with a search for lower electronic states (132 atoms): 311 s on one H100.", "r²SCAN+rVV10 force constants by finite differences in the DFT code, 4 runs (128 to 132 atoms): 888 to 3,867 s each on 16 vCPUs (AMD EPYC 9R45, Intel Xeon).", "r²SCAN+rVV10 force constants by finite differences in the DFT code (4 atoms): 59 s on 8 vCPUs (AMD EPYC)."]}